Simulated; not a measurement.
{"formula": "Sc2Ru2Ga", "space_group": "Immm", "property": "relaxed structure and formation energy", "method": {"name": "r²SCAN", "program": "dft", "known_error": "On alloys and other crystals with few anions or none in our tests, it missed measured formation enthalpies by 0.05 eV per atom and volumes by 1.5% on average. Its competing phases and elements may have used any of our builds. Put on one zero, their energies agreed within 0.13 meV per atom in nine of ten, but about one magnetic run in fifty ended in another state."}, "notes": ["A learned potential took the relaxation's first steps, and DFT finished it. No distortion of lower symmetry was looked for, except any that an order of spins or orbitals brings, so the crystal may be unstable against one.", "The hull is built from a list of measured and predicted phases of these elements, in the same method. Most of those were relaxed by a learned potential and then loosely by DFT, which in a few left the potential's cell as it was.", "In our tests the cohesive energies of 22 transition metals missed by 0.4 eV per atom on average, and a compound carries its elements' errors in proportion.", "The states at the Fermi level are averaged over about 0.1 eV.", "The formation energy is relative to hcp Sc (ferromagnetic in r²SCAN, unlike the real metal; the moments lower that metal by about 40 meV per Sc atom), hcp Ru and α-Ga.", "Our list of phases has no other structure of this formula, so none was compared."], "structure": {"cell": {"a": 4.108, "b": 5.514, "c": 7.737}, "sites": [["Sc", "4i", 0, 0, 0.2913], ["Ru", "4g", 0, 0.2772, 0], ["Ga", "2b", 0, 0.5, 0.5]], "relaxed_in": "r²SCAN", "before_relaxation": {"source": "a calculated one from the Alexandria database", "space_group": "Immm", "cell": {"a": 4.09, "b": 5.611, "c": 7.777}, "sites": [["Sc", "4i", 0, 0, 0.2922], ["Ru", "4g", 0, 0.2765, 0], ["Ga", "2b", 0, 0.5, 0.5]]}}, "values": {"formation_energy_eV_per_atom": -0.543, "energy_above_hull_meV_per_atom": 86, "cohesive_energy_eV_per_atom": 5.24, "band_gap_eV": 0.0, "states_at_fermi_level_per_eV_per_atom": 0.56, "unenhanced_sommerfeld_coefficient_mJ_per_K2_per_mol_of_atoms": 1.33, "density_g_per_cm3": 6.86, "volume_Å3_per_atom": 17.53, "magnetic_order": "none", "dimensions_of_bonding": 3, "is_polar": false, "nearest_neighbours_Å": {"Ru–Ru": 2.46, "Ru–Ga": 2.56, "Sc–Ru": 2.72}, "neighbours": {"Sc": "6 Ru (2 at 2.72 and 4 at 2.89 Å), 4 Ga (2 at 3.05 and 2 at 3.20 Å) and 5 Sc (1 at 3.23 and 4 at 3.50 Å)", "Ru": "2 Ru at 2.46 and 3.06 Å, 2 Ga at 2.56 Å and 6 Sc (2 at 2.72 and 4 at 2.89 Å)", "Ga": "4 Ru at 2.56 Å and 8 Sc (4 at 3.05 and 4 at 3.20 Å)"}, "lowest_mixture_of_other_formulas": [{"formula": "ScRuGa", "space_group": "P-62m", "share_of_atoms": 0.5, "formation_energy_eV_per_atom": -0.665, "structure_is_by_analogy": true}, {"formula": "Sc6Ru5Ga", "space_group": "Immm", "share_of_atoms": 0.4, "formation_energy_eV_per_atom": -0.641, "structure_is_from": "Alexandria"}, {"formula": "ScRu2", "space_group": "P6_3/mmc", "share_of_atoms": 0.1, "formation_energy_eV_per_atom": -0.404, "structure_is_from": "the Materials Project"}], "energy_above_that_mixture_meV_per_atom": 86}, "notes_on_the_results": {"notes": ["No lower state came from starting with parallel or opposed spins."]}, "run_times": {"relaxation_and_ground_state": ["The learned potential PET-MAD, first guess at the structure, which DFT may not use (5 atoms): 12 s on 4 vCPUs (AMD EPYC).", "r²SCAN single point, 10 runs: from 7 s (5 atoms, 500 k-points, light settings) to 24 s (10 atoms, 250 k-points, spin-polarised, light settings) on 4 vCPUs (AMD EPYC), summing to 2.3 min.", "r²SCAN single point, 2 runs (10 atoms, 250 k-points, spin-polarised, light settings): 6 to 10 s each on 16 vCPUs (AMD EPYC).", "r²SCAN relaxation (5 atoms, 576 k-points, 7 steps): 21 s on 4 vCPUs (AMD EPYC).", "r²SCAN relaxation (5 atoms, 1,152 k-points, 4 steps): 11 s on 16 vCPUs (AMD EPYC).", "r²SCAN single point with band energies (5 atoms, 576 k-points, bands at 356 k-points): 17 s on 4 vCPUs (AMD EPYC).", "Together these used 20 vCPU-minutes."]}}